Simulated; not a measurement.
{"fragment": "Ru(acac)3", "formula": "RuC15H21O6", "covered_by": "Ru*, 36 in the cell, or 22.3 a nm²", "abbreviations": {"acac": "acetylacetonate, C5H7O2"}, "face": "RuAl(100)", "about": "Part of a network of reactions for the thermal atomic layer deposition of RuAl on itself. The slab was cut from the crystal at rev-vdW-DF2's lattice (a = 2.993 Å), and is 8.8 Å thick, with its lowest 57% of atoms held and Al outermost. In rev-vdW-DF2 it had the lowest surface energy of 8 endings of 5 low-index faces that aren't polar, each in its smallest cell, at chemical potentials midway between those of the film's equilibria with its two neighbouring solids. In rev-vdW-DF2's tests of this slab with Cl, CO and an adatom, a finer k-mesh than the energies' moved an energy of adsorption by up to 0.02 eV (0.9%), a wider cell (where the site was the same) by 0.02 eV (0.9%), and more held layers by 0.02 eV (1.2%), where the percentages are of those energies' mean size.", "method": "Plane-wave PAW DFT in our DFT code. rev-vdW-DF2 made the structures and vibrations, from starts that learned potentials proposed, and r²SCAN+rVV10, optB88-vdW and RPBE are single points on those structures. optB88-vdW is close kin to rev-vdW-DF2, so their agreement shows little. RPBE has no dispersion, so it binds large fragments too weakly, to the slab and to each other. A star marks what is adsorbed. Energies are electronic, with no zero-point energy unless they say so. PET-MAD ran with D3 dispersion. The slab is Al72Ru54, with its lowest 72 atoms held, in a cell of 1.61 nm² by 32.5 Å, with a dipole correction. Its k-mesh is 2×2 shifted for structures and 3×3 for energies, which are extrapolated from a Gaussian smearing of 0.2 eV. Each energy had a search for lower electronic states. rev-vdW-DF2's also tested for a magnet, and the other methods have spin only where it found one. In a bond or a structure the slab's atoms are marked (s) and the layer's (l), and z is from the slab's highest atom under the layer alone. Atoms count as bonded within 1.22 times the sum of their covalent radii plus 0.1 Å, and hollows of different stacking aren't told apart. Wavenumbers are with the slab held still, so by the reduced mass the stretch of a bond to one of its atoms is too low, by up to about half where that atom is much the lighter. The layer is held still too, so the stretch of a heavy atom's bond to one of its light atoms can be several times too low. The layer serves as the surface. Its atoms stay near their places in the lowest arrangement found in which all touch the slab, and none of the slab's moves by over about 1.8 Å. Each energy is taken against that layer alone. Whatever the equation names is added to the whole layer. Whether such a layer would form, or last at a process's temperature, isn't tested here.", "the_layer_alone_in_rev-vdW-DF2": {"copies_by_their_bonds": {"Ru to 4 Al and 1 Ru": 18, "Ru to 1 Al": 10, "no bond to the slab": 8}, "contacts_of_bonding_length_between_copies": {"Ru–Ru": 124}}, "known_errors": ["Against 9 binding energies of H, O and small molecules on Ru, Rh and Ir, derived from measurements, the mean absolute error was 0.33 eV (29% of the mean size) in rev-vdW-DF2, 0.49 (43%) in r²SCAN+rVV10, 0.33 (29%) in optB88-vdW and 0.29 (25%) in RPBE. In rev-vdW-DF2, all of them were too strong. RPBE's error is mostly that of NH₃ and two alkanes, which it binds too weakly or not at all. In rev-vdW-DF2, 7 differences between them of over 0.2 eV (0.61 on average) were 25% off, and 100% had the right sign. So rev-vdW-DF2 missed our pass mark (0.2 eV and 25%, with differences under 50% off and 85% right in sign). Trends between faces are barely tested. No measured case had a halogen, a precursor or a large ligand, or was on Mo or a compound.", "In all 26 whole reactions that were checked against tabulated enthalpies (of metal halides, carbonyls and RuO₄), all four methods put the way from the gaseous precursor to the film too far uphill, by a mean 1.6 to 1.9 eV a molecule (47% to 57% of the mean size). Their spread doesn't show this error, and how it's shared among the steps is unknown.", "That check is of clean faces. Among spectators only two values were checked, water's binding among O on Ru and CO's barrier to burning among O on Rh (with 0.44 of a layer, against the measured 0.5), and the mean absolute error was 0.18 eV (20% of the mean size) in rev-vdW-DF2, 0.33 (37%) in r²SCAN+rVV10, 0.18 (21%) in optB88-vdW and 0.27 (30%) in RPBE. These are too few for a pass.", "A lower arrangement may exist. A fragment that is no step's reactant has seldom had such a start.", "Of 161 random states and tops on covered faces, a search twice as long from another seed found one lower by over 0.1 eV for 29 (18%), by 1.12 eV at most, and only a higher one for 25. It found one for 1 of the 2 that had none.", "In 14 random cases with no spin in the narrower cells, VASP's r²SCAN+rVV10 gave the saddles' heights over their two ends within 0.008 eV of this program's on average (1.0% of their mean size), and 0.04 eV at worst."], "search": "The learned potential PET-MAD relaxed 112 starts, and then 96 changes to the lowest. The starts brought the free molecule down onto the layer, and as that could bond its centre to the surface, 24 more were docked. Another learned potential relaxed the lowest again, with more starts. DFT relaxed 4 of the proposed structures.", "reaction": "Ru(acac)3(g) → Ru(acac)3*", "its_energy_eV": {"covered": {"rev-vdW-DF2": -7.29, "r²SCAN+rVV10": -7.58, "optB88-vdW": -7.18, "RPBE": -3.05, "range": "4.53 eV, 72% of their mean size (0.40 eV without RPBE)", "signs": "agree"}, "clean": {"r²SCAN+rVV10": -3.42, "optB88-vdW": -3.85, "RPBE": -0.87}}, "rise_from_the_clean_face_eV": {"r²SCAN+rVV10": -4.16, "optB88-vdW": -3.33, "RPBE": -2.18, "signs": "agree"}, "in_rev-vdW-DF2": {"bonded": "Ru to 3 Ru; C to 1 Ru (×5); O to 1 Ru (×4); C to 2 Ru", "bonded_on_the_clean_face": "C to 1 Al; O to 1 Al (×3)", "bonds_to_the_slab_Å": {"Ru1–Ru(l)": [2.61, 2.72, 2.98], "C20–Ru(l)": [2.29], "O21–Ru(l)": [1.96], "C22–Ru(l)": [2.27], "C24–Ru(l)": [2.12], "O29–Ru(l)": [2.17], "C34–Ru(l)": [2.21], "O35–Ru(l)": [1.99], "C36–Ru(l)": [2.48, 2.5], "C38–Ru(l)": [2.15], "O43–Ru(l)": [2.03]}, "own_bonds_Å": {"C2–C6": 1.51, "Ru1–O7": 2.06, "C6–O7": 1.28, "C6–C8": 1.41, "C8–C10": 1.4, "C10–C11": 1.5, "Ru1–O15": 2.04, "C10–O15": 1.3, "C16–C20": 1.51, "C20–O21": 1.35, "C20–C22": 1.44, "C22–C24": 1.48, "C24–C25": 1.52, "Ru1–O29": 2.08, "C24–O29": 1.4, "C30–C34": 1.51, "Ru1–O35": 2.13, "C34–O35": 1.4, "C34–C36": 1.44, "C36–C38": 1.45, "C38–C39": 1.51, "Ru1–O43": 2.04, "C38–O43": 1.4}, "bader_charge_e": -1.63, "bader_charges_e": {"Ru1": 1.1, "C2": 0.02, "C6": 0.75, "O7": -1.08, "C8": -0.04, "C10": 0.7, "C11": 0.0, "O15": -1.08, "C16": 0.03, "C20": 0.51, "O21": -1.01, "C22": -0.13, "C24": 0.4, "C25": 0.01, "O29": -0.97, "C30": 0.03, "C34": 0.38, "O35": -1.0, "C36": -0.12, "C38": 0.39, "C39": 0.03, "O43": -0.98}, "work_function_eV": {"the_layer_alone": 5.03, "with_it": 3.77}, "moment_of_the_cell_μB": {"the_layer_alone": 4.89, "with_it": 2.68}, "wavenumbers_cm-1": "42 51 59 70 79 89 97 108 128 132 145 155 158 161 172 178 183 199 208 211 222 223 242 245 248 256 264 268 285 293 302 307 339 360 373 398 420 423 432 435 445 452 492 528 536 542 562 571 586 594 644 651 658 667 775 776 781 808 824 837 841 919 935 937 939 988 992 996 1002 1002 1007 1008 1011 1011 1013 1039 1068 1126 1147 1187 1192 1208 1237 1251 1269 1331 1338 1344 1346 1347 1348 1362 1394 1395 1402 1403 1412 1413 1415 1417 1420 1421 1424 1427 1429 1430 1496 1517 2848 2872 2899 2909 2910 2922 2952 2955 2981 2986 2988 3007 3015 3017 3021 3034 3037 3051 3060 3061 3109", "structure_Å": "Ru1 0.00 0.00 5.02; C2 -0.32 -0.23 9.33; H3 -0.40 -1.07 10.02; H4 -1.18 0.44 9.46; H5 0.58 0.35 9.58; C6 -0.25 -0.67 7.89; O7 -0.16 0.29 7.05; C8 -0.26 -2.04 7.59; H9 -0.28 -2.73 8.43; C10 -0.25 -2.64 6.32; C11 -0.15 -4.13 6.19; H12 0.85 -4.39 5.81; H13 -0.32 -4.64 7.15; H14 -0.89 -4.49 5.45; O15 -0.31 -2.00 5.19; C16 5.72 -2.94 5.92; H17 6.00 -3.90 5.47; H18 5.48 -3.10 6.98; H19 6.57 -2.25 5.84; C20 4.48 -2.38 5.24; O21 3.46 -3.27 5.15; C22 4.30 -0.96 5.19; H23 5.16 -0.40 5.58; C24 3.07 -0.15 5.12; C25 3.12 1.10 5.99; H26 4.06 1.64 5.82; H27 2.29 1.78 5.78; H28 3.07 0.80 7.05; O29 1.88 -0.87 5.22; C30 -0.21 4.24 6.01; H31 0.76 4.60 5.65; H32 -0.92 5.08 6.02; H33 -0.09 3.87 7.05; C34 -0.71 3.12 5.13; O35 0.26 2.12 5.00; C36 -2.12 2.79 5.16; H37 -2.74 3.55 5.66; C38 -2.77 1.51 5.01; C39 -3.95 1.20 5.91; H40 -4.62 2.06 6.01; H41 -4.53 0.35 5.51; H42 -3.58 0.90 6.92; O43 -2.01 0.35 4.82; Ru(l) 0.68 2.13 3.06; Ru(l) 1.24 -1.72 3.32; Ru(l) -1.46 0.13 2.87; Ru(l) 5.05 -1.63 3.15; Ru(l) 3.25 -3.63 3.23; Ru(l) 3.04 0.23 3.04; Ru(l) -1.26 4.03 3.18; Ru(l) -3.35 2.21 3.05"}, "notes": ["Ru(acac)3* is bound differently on the clean face (C to 1 Al; O to 1 Al (×3)), so the two faces' values are of unlike states."], "doubts": ["Some of these results are doubtful; see the notes after them."], "notes_on_the_results": {"doubts": ["The layer alone has a moment in r²SCAN+rVV10 and RPBE that differs from rev-vdW-DF2's by over 2 μB, so that energy may include the slab's own magnetism."]}, "run_times": ["a search for a fragment's layers with the learned potential PET-MAD (164 atoms): 3,886 s on 16 vCPUs (AMD EPYC).", "anneals by molecular dynamics, and relaxations with a learned potential, and not DFT (162 atoms): 92 s on one shared H100.", "relaxations with a learned potential, and not DFT, 2 runs (162 to 205 atoms): 1 to 85 s each on one shared H100.", "rev-vdW-DF2 relaxation of a slab in our DFT code, 7 runs (162 to 205 atoms): 983 to 8,584 s each on 16 vCPUs (AMD EPYC, Intel Xeon).", "rev-vdW-DF2 single point on a slab in our DFT code, with a search for lower electronic states, 3 runs (162 to 205 atoms): 1,925 to 2,293 s each on 32 vCPUs (AMD EPYC, Intel Xeon).", "a search for a fragment's poses with the learned potential PET-MAD (205 atoms): 5,308 s on 16 vCPUs (Intel Xeon).", "r²SCAN+rVV10 single point on a slab in our DFT code, with a search for lower electronic states, 2 runs (162 to 205 atoms): 618 to 1,845 s each on 32 vCPUs (AMD EPYC).", "optB88-vdW single point on a slab in our DFT code, with a search for lower electronic states, 2 runs (162 to 205 atoms): 279 to 432 s each on 32 vCPUs (AMD EPYC).", "RPBE single point on a slab in our DFT code, with a search for lower electronic states, 2 runs (162 to 205 atoms): 319 to 1,055 s each on 32 vCPUs (AMD EPYC).", "rev-vdW-DF2 single point on a slab in our DFT code, with a search for lower electronic states (162 atoms): 372 s on 16 vCPUs (AMD EPYC).", "rev-vdW-DF2 force constants of an adsorbate by finite differences in our DFT code, 8 runs (205 atoms): 2,732 to 10,200 s each on 16 vCPUs (AMD EPYC, Intel Xeon)."]}